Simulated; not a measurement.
{"formula": "AlPS4", "space_group": "P-42c", "property": "point defect", "of": {"defect": "As on S's site"}, "method": {"name": "HSE06 supercell at one k-point, with the atoms held where r²SCAN+rVV10 left them after a search in PBEsol, and corrected for its size", "program": "VASP 6.6.1, with our DFT code for the band gap and the permittivities, and pydefect 0.10.1 for the correction", "known_error": "Only two deep acceptors' levels were checked, which were 0.06 and 0.13 eV deeper than measured."}, "notes": ["Charges from +1 to −1 were calculated, in a supercell of 48 atoms whose images lie 11.4 Å apart. There, at one mean-value k-point, away from Γ, VASP relaxed eight defect structures with PBEsol, and then, with r²SCAN+rVV10, the best at each charge that the defect held. A relaxation stops, often at its first step in the second functional, once it is predicted to gain under 4 meV more in the first or 8 meV in the second, and that gain is counted. One that runs out of steps may have up to 50 meV left. The size correction (after Kumagai and Oba) uses a static permittivity of 4.8 to 5.8 by axis.", "Only the nearest neighbours are listed, so longer bonds may be left out.", "The remaining notes are on the crystal's structure and ground state.", "The gap in r²SCAN+rVV10 is typically 20 to 30% too narrow, by our tests."], "caution": "Some of these results are doubtful; see the notes after them.", "structure": {"cell": {"a": 5.678, "c": 8.967}, "sites": [["Al", "2a", 0, 0, 0.25], ["P", "2b", 0.5, 0, 0.25], ["S", "8n", 0.2042, 0.2764, 0.6235]], "relaxed_in": "r²SCAN+rVV10", "starting_structure": "a calculated one from the Materials Project"}, "values": {"host_band_gap_eV": 3.73, "stable_charges": [1, 0, -1], "transition_levels": [{"charges": "+1/0", "above_valence_band_eV": 1.0, "below_conduction_band_eV": 2.73}, {"charges": "0/-1", "above_valence_band_eV": 2.16, "below_conduction_band_eV": 1.56}]}, "ground_state": {"method": "r²SCAN+rVV10", "program": "our DFT code", "energy_above_hull_meV_per_atom": 0, "magnetic_order": "none"}, "notes_on_the_results": {"notes": ["VASP then ran HSE06 on three of the defect's structures and on the perfect cell, with the atoms held. Those are the states that were stable in r²SCAN or might become so, and the hybrid hasn't tested any other charge. The valence-band top is the perfect cell's highest level, moved by r²SCAN's step from its k-point to the true top, and the gap of 3.7 eV is HSE06's by our DFT code.", "As the Fermi level rises through the gap, the defect's charge goes from +1 to 0, then −1. (+1/0) lies 1.00 eV above the valence-band top and 2.73 eV below the conduction-band bottom. (0/−1) lies 2.16 eV above the valence-band top and 1.56 eV below the conduction-band bottom.", "Counting from the valence-band top, the study from r²SCAN+rVV10's energies, in the same gap, has (+1/0) at 0.92 eV; (0/−1) at 2.13 eV.", "At a charge of −1, it has 1 P at 2.22 Å and 1 Al at 2.37 Å, where S had 1 P at 2.06 Å and 1 Al at 2.26 Å, and lies 0.3 Å off the site. At a charge of 0, with one unpaired electron and 74% of the atoms' spin on one As, it has 1 P at 2.29 Å and 1 Al at 2.44 Å, where S had 1 P at 2.06 Å and 1 Al at 2.26 Å, and lies 0.3 Å off the site. At a charge of +1, it has 1 S at 2.35 Å, 1 P at 2.38 Å and 1 Al at 2.55 Å, where S had 1 P at 2.06 Å and 1 Al at 2.26 Å, and lies 1.0 Å off the site, and one S atom has moved 0.8 Å towards the defect's site.", "HSE06 often makes so wide a gap too narrow, by a few tenths of an eV or, in the widest, by over 2 eV, so levels may lie further from one edge or both than is given, and one just inside the true gap may be missed."]}, "run_times": {"this_property": ["Our DFT code, r²SCAN single point, 2 runs (12 atoms): 7 s (36 k-points) and 13 s (150 k-points) on 4 vCPUs (AMD EPYC).", "Our DFT code, r²SCAN single point with band energies, 4 runs (12 atoms): from 8 s (64 k-points, bands at 4 k-points) to 15 s (36 k-points, bands at 44 k-points) on 4 vCPUs (AMD EPYC), summing to 43 s.", "Our DFT code, HSE06 single point with band energies (12 atoms, 32 k-points, bands at 2 k-points): 41 s on 16 vCPUs (AMD EPYC).", "Our DFT code, r²SCAN DFPT Γ-point phonons, permittivity and Born charges with their ground state (12 atoms, 36 k-points, further k-points of its own for the field's response): 16 s on 16 vCPUs (AMD EPYC).", "pydefect, finite-size charge corrections, 9 runs: 2 to 4 s each on 4 vCPUs, summing to 27 s.", "Its runs, timed or not, include those on the perfect crystal, and the semilocal search for the defect's structures."]}}